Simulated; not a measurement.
{"step": "C2H5* → C2H4* + H*", "face": "Rh(211)", "about": "Part of a network of reactions for the thermal atomic layer deposition of Rh on itself. The slab was cut from the crystal at rev-vdW-DF2's lattice (a = 3.811 Å), and is 8.4 Å thick, with its lowest 50% of atoms held. It has (111) terraces three atoms wide, between (100) steps. In rev-vdW-DF2's tests of this slab with Cl, CO and an adatom, a finer k-mesh than the energies' moved an energy of adsorption by up to 0.02 eV (1.3%), a wider cell (where the site was the same) by 0.006 eV (0.4%), and more held layers by 0.03 eV (1.7%), where the percentages are of those energies' mean size. The clean slab has no moment in rev-vdW-DF2, but r²SCAN+rVV10 has a magnetic state that is 2 meV an atom lower, which isn't used.", "method": "Plane-wave PAW DFT in our DFT code. rev-vdW-DF2 made the structures and vibrations, from starts that learned potentials proposed, and r²SCAN+rVV10, optB88-vdW and RPBE are single points on those structures. optB88-vdW is close kin to rev-vdW-DF2, so their agreement shows little, and RPBE has no dispersion, so it binds large fragments too weakly. A star marks what is adsorbed. Each fragment is alone in its cell on a clean face, where a film that grows is crowded and rough. Energies are electronic, with no zero-point energy unless they say so. The slab is Rh72, with its lowest 36 atoms held, in a cell of 1.07 nm² by 25 Å, with a dipole correction. Its k-mesh is 2×2 shifted for structures and 3×3 for energies, which are extrapolated from a Gaussian smearing of 0.2 eV. Each energy had a search for lower electronic states. rev-vdW-DF2's also tested for a magnet, and the other methods have spin only where it found one. Wavenumbers are with the slab held still, so by the reduced mass the stretch of a bond to one of its atoms is too low, by up to about half where that atom is much the lighter. Reactants and products are each at their lowest found, and apart, from runs that aren't among those timed here. Atoms count as bonded within 1.22 times the sum of their covalent radii plus 0.1 Å, and hollows of different stacking aren't told apart.", "search": "The learned potential PET-MAD began 18 scans and 40 guesses with the bonds half made, and refined the lowest, which it also tried at 24 other places. Another learned potential climbed from 32 copies of the lowest tops. DFT tried 3 of the lowest paths, and a lower one may exist. Moves between sites and conformers are taken to be faster than the step. One calculator jumped between all these structures, which is the likely cause of any warning on its trajectory's energy.", "known_errors": ["Against 15 barriers of small molecules on Ru, Rh, Ir and NiAl, derived from measurements (three are those of functionals that match molecular beams, one of them RPBE), the mean absolute error was 0.41 eV (46% of the mean size) in rev-vdW-DF2, 0.50 (55%) in r²SCAN+rVV10, 0.35 (39%) in optB88-vdW and 0.16 (18%) in RPBE. On average rev-vdW-DF2 put the 7 from the gas 0.56 eV (77%) too low, the 5 splittings on the surface 0.29 eV (31%) too low and the 3 recombinations 0.28 eV (22%) too high. In rev-vdW-DF2, 29 differences between them of over 0.2 eV (0.87 on average) were 58% off, and 86% had the right sign. So rev-vdW-DF2 missed our pass mark (0.2 eV and 25%, with differences under 50% off and 85% right in sign). RPBE met it. Trends between faces are barely tested. No measured case had a halogen, a precursor or a large ligand, or was on Mo or a silicide.", "A random 162 steps were searched again on PET-MAD alone, about three times as hard and from another seed. In rev-vdW-DF2 its top was over 0.1 eV lower (about 14% of a typical barrier) in 24, and that much higher in 11. Only 10 of the lower ones were converged saddles that lead to the products, and those were at most 0.5 eV lower.", "As a test of the program alone, VASP made r²SCAN+rVV10 single points on the same structures for 1099 steps of smaller fragments without spin. Its barriers differed from our DFT code's by a mean 0.004 eV (0.6% of their mean size), and by at most 0.03."], "outcome": "The top is a saddle that was converged on DFT's forces, with a negative curvature along its mode. DFT relaxations from its two sides gave the structures before and after it. Those could stop at 0.05 eV/Å, so either may be a shelf and no true minimum.", "top_above_the_reactants_eV": {"rev-vdW-DF2": 0.16, "r²SCAN+rVV10": 0.13, "optB88-vdW": 0.25, "RPBE": 0.26, "range": "0.13 eV, 65% of their mean size (0.12 eV without RPBE)"}, "reaction_energy_eV": {"rev-vdW-DF2": -0.42, "r²SCAN+rVV10": -0.5, "optB88-vdW": -0.37, "RPBE": -0.29, "range": "0.21 eV, 53% of their mean size (0.13 eV without RPBE)", "signs": "agree"}, "rates": {"about": "By transition-state theory, at kT/h over the highest in free energy of the top and the two sides, with no tunnelling, diffusion or count of equivalent paths. Where two fragments meet, a constant is per site, and is to be multiplied by both coverages. The adsorbate's atoms vibrate harmonically on a rigid slab, with imaginary modes and those under 50 cm⁻¹ raised to that, which understates the entropy of what is loosely bound.", "°C": [200, 300, 400], "forward": {"rev-vdW-DF2_zero_point_change_to_the_top_eV": -0.11, "rev-vdW-DF2_prefactor_over_the_top_at_300_°C_per_s": "3.8e+12", "log10_rate_constant_per_s": {"rev-vdW-DF2": [11.9, 12.1, 12.2], "r²SCAN+rVV10": [12.3, 12.4, 12.5], "optB88-vdW": [11.1, 11.4, 11.6], "RPBE": [10.9, 11.2, 11.5], "range": [1.4, 1.2, 1.0], "range_without_RPBE": [1.2, 1.0, 0.9]}}, "backward": {"rev-vdW-DF2_zero_point_change_to_the_top_eV": 0.0, "rev-vdW-DF2_prefactor_over_the_top_at_300_°C_per_s": "8.4e+12", "log10_rate_constant_per_s": {"rev-vdW-DF2": [6.7, 7.8, 8.6], "r²SCAN+rVV10": [6.3, 7.5, 8.3], "optB88-vdW": [6.3, 7.5, 8.3], "RPBE": [7.0, 8.1, 8.8], "range": [0.7, 0.6, 0.5], "range_without_RPBE": [0.4, 0.3, 0.3]}}}, "in_rev-vdW-DF2": {"apart": {"C2H5*": "C to 2 Rh; H to 1 Rh", "C2H4*": "C to 2 Rh; C to 1 Rh", "H*": "H to 2 Rh"}, "along_the_path": {"before": {"eV_against_the_top_on_the_structures_mesh": -0.08, "parting_C4–H6_Å": 1.18, "bonded": "C to 2 Rh; H to 1 Rh (×2); C to 1 Rh"}, "top": {"eV_against_the_top_on_the_structures_mesh": 0.0, "parting_C4–H6_Å": 1.43, "bonded": "C to 2 Rh; C to 1 Rh; H to 1 Rh"}, "after": {"eV_against_the_top_on_the_structures_mesh": -0.43, "parting_C4–H6_Å": 2.47, "bonded": "C to 2 Rh; C to 1 Rh; H to 3 Rh"}}, "at_the_top": {"bonds_to_the_slab_Å": {"C1–Rh(s)": [2.17, 2.33], "C4–Rh(s)": [2.21], "H6–Rh(s)": [1.71]}, "own_bonds_Å": {"C1–H2": 1.12, "C1–H3": 1.09, "C1–C4": 1.47, "C4–H5": 1.09, "C4–H7": 1.1}, "bader_charge_e": -0.08, "bader_charges_e": {"C1": -0.18, "H2": 0.02, "H3": 0.05, "C4": -0.08, "H5": 0.06, "H6": -0.02, "H7": 0.06}, "work_function_eV": {"clean": 5.15, "with_it": 4.54}, "d_band_centre_of_the_bonded_atoms_when_clean_eV": -1.6, "largest_move_of_a_slab_atom_Å": 0.11, "wavenumbers_cm-1": "722i 63 112 151 353 360 493 672 861 971 1007 1076 1118 1199 1352 1417 1634 2716 2996 3043 3075", "structure_Å": "C1 0.00 0.00 1.77; H2 -1.08 0.08 2.07; H3 0.55 0.94 1.87; C4 0.66 -1.20 2.29; H5 0.02 -1.98 2.72; H6 1.42 -2.01 1.39; H7 1.56 -1.01 2.89; Rh(s) -1.48 0.50 0.03; Rh(s) 0.67 -1.20 0.09"}}, "run_times": ["a search for a fragment's poses with the learned potential PET-MAD (79 atoms): 133 s on 16 vCPUs (AMD EPYC).", "a search for a step's saddles with the learned potential PET-MAD (79 atoms): 804 s on 16 vCPUs (AMD EPYC).", "rev-vdW-DF2 search for a saddle and its ends in our DFT code, with the learned potential PET-MAD choosing the steps (79 atoms): 773 s on 16 vCPUs (AMD EPYC).", "rev-vdW-DF2 relaxation of a slab in our DFT code (72 atoms): 34 s on 16 vCPUs (AMD EPYC).", "rev-vdW-DF2 single point on a slab in our DFT code, with a search for lower electronic states, 3 runs (72 to 79 atoms): 25 to 363 s each on 16 vCPUs (AMD EPYC).", "r²SCAN+rVV10 single point on a slab in our DFT code, with a search for lower electronic states, 2 runs (72 to 79 atoms): 122 to 184 s each on 16 vCPUs (AMD EPYC).", "optB88-vdW single point on a slab in our DFT code, with a search for lower electronic states, 2 runs (72 to 79 atoms): 38 to 93 s each on 16 vCPUs (AMD EPYC, Intel Xeon).", "RPBE single point on a slab in our DFT code, with a search for lower electronic states, 2 runs (72 to 79 atoms): 29 to 90 s each on 16 vCPUs (AMD EPYC, Intel Xeon).", "searches for saddles and their ends with a learned potential, and not DFT (79 atoms): 13 s on one shared H100.", "rev-vdW-DF2 force constants of an adsorbate by finite differences in our DFT code, 2 runs (79 atoms): 328 to 551 s each on 16 vCPUs (AMD EPYC, Intel Xeon)."]}